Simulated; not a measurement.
{"formula": "CaSi2O5", "space_group": "P-1", "property": "lattice thermal conductivity", "of": {"temperature_K": 600}, "method": {"name": "the phonons' Boltzmann equation with three-phonon, four-phonon and isotope scattering, and wave-like tunnelling between branches, on forces from r²SCAN", "program": "The DFT code, phono3py 4.13 and FourPhonon 1.3, with our own scripts for the force constants", "known_error": "In our test of r²SCAN near 300 K on 44 crystals that are bonded in three dimensions, it lay typically 13% above single crystals' measured values and 50% above polycrystals', and one in ten was off by a factor of 2."}, "notes": ["The conductivity is a mean over directions, for the perfect lattice as it is at 0 K, whether or not that survives to this temperature.", "The force constants were fitted to the forces in 142 randomly displaced supercells, with Born charges found by perturbation theory with r²SCAN.", "The strongest bonds set the cubic forces' share, which says little of a loosely held atom.", "The carriers' medians are weighted by the heat that each mode carries, and that of the free path needn't be the product of the other two. These medians follow whichever modes still carry the heat, so more scattering can raise them.", "Branches are counted from the lowest at each wavevector.", "The phonons' mesh has 175 wavevectors, and a listed mode's share of the heat is that of all its equivalent wavevectors together. The modes nearest Γ also stand for the longer waves that the mesh misses, so their shares, and those of the lowest frequencies, depend on the mesh.", "Tunnelling between branches is in the conductivity, and is left out of the shares of the heat and of the medians. Tunnelling isn't calculated again for any figure in grains, with one isotope or without four-phonon scattering.", "The grains' walls are taken to scatter every phonon.", "Wavevectors q are in the reciprocal axes of the conventional cell.", "The remaining notes are on the crystal's structure and ground state.", "The measured crystal that matches it was made under high pressure, and may be only metastable at normal pressure.", "The gap in r²SCAN is typically 20 to 30% too narrow, by our tests."], "structure": {"cell": {"a": 6.52, "b": 7.243, "c": 7.55, "alpha": 69.52, "beta": 81.62, "gamma": 84.79}, "sites": [["Ca", "2i", 0.113, 0.5291, 0.2134], ["Ca", "2i", 0.318, 0.9587, 0.3202], ["Si", "1a", 0, 0, 0], ["Si", "1h", 0.5, 0.5, 0.5], ["Si", "2i", 0.1581, 0.1841, 0.5785], ["Si", "2i", 0.3, 0.7468, 0.778], ["Si", "2i", 0.3739, 0.3015, 0.93], ["O", "2i", 0.025, 0.8477, 0.2417], ["O", "2i", 0.0696, 0.199, 0.387], ["O", "2i", 0.1204, 0.8054, 0.9339], ["O", "2i", 0.2167, 0.496, 0.9002], ["O", "2i", 0.2496, 0.3998, 0.5386], ["O", "2i", 0.2537, 0.1002, 0.9853], ["O", "2i", 0.3263, 0.9985, 0.6338], ["O", "2i", 0.3846, 0.6893, 0.5809], ["O", "2i", 0.4499, 0.6573, 0.2554], ["O", "2i", 0.4779, 0.2761, 0.1231]], "relaxed_in": "r²SCAN", "starting_structure": "a measured one from the Crystallography Open Database"}, "values": {"conductivity_W_per_m_K": 3.9, "conductivity_by_axis_W_per_m_K": {"a": 2.9, "b": 4.9, "c": 3.9}, "principal_conductivities_W_per_m_K": [2.6, 4.2, 5.0], "isotopically_pure_conductivity_W_per_m_K": 3.9, "conductivity_in_100_nm_grains_W_per_m_K": 3.4, "lattice_thermal_diffusivity_mm2_per_s": 1.1, "isochoric_heat_capacity_MJ_per_m3_K": 3.48, "heat_carriers": {"median_free_path_nm": 14, "median_speed_km_per_s": 4.5, "median_lifetime_ps": 2.8, "percent_of_heat_capacity_that_carries_half_the_heat": 0.48}, "frequency_below_which_heat_is_carried_cm-1": {"50%": 97, "90%": 415}, "percent_of_heat_by_frequency_cm-1": {"0 to 100": 52, "100 to 200": 26, "200 to 300": 7, "300 to 400": 4, "400 to 500": 3, "500 to 600": 3, "over 600": 5}, "percent_of_heat_by_branch": {"1": 19, "2": 29, "3": 22, "4": 2, "5": 1, "6": 1, "7 to 96": 26}, "modes_that_carry_the_most_heat": [{"branch": 2, "at": "q = (0, 0, 1/5)", "equivalent_wavevectors": 2, "frequency_cm-1": 54, "speed_km_per_s": 5.8, "lifetime_ps": 13, "percent_of_heat": 4.4}, {"branch": 3, "at": "q = (0, 1/5, 0)", "equivalent_wavevectors": 2, "frequency_cm-1": 92, "speed_km_per_s": 8.7, "lifetime_ps": 5.0, "percent_of_heat": 4.0}, {"branch": 3, "at": "q = (0, 1/5, 1/5)", "equivalent_wavevectors": 2, "frequency_cm-1": 104, "speed_km_per_s": 8.1, "lifetime_ps": 4.8, "percent_of_heat": 3.3}, {"branch": 2, "at": "q = (1/7, 0, 0)", "equivalent_wavevectors": 2, "frequency_cm-1": 40, "speed_km_per_s": 5.8, "lifetime_ps": 12, "percent_of_heat": 3.1}, {"branch": 2, "at": "q = (0, 1/5, 0)", "equivalent_wavevectors": 2, "frequency_cm-1": 56, "speed_km_per_s": 5.9, "lifetime_ps": 8.3, "percent_of_heat": 3.0}, {"branch": 3, "at": "q = (0, 0, 1/5)", "equivalent_wavevectors": 2, "frequency_cm-1": 86, "speed_km_per_s": 8.6, "lifetime_ps": 4.0, "percent_of_heat": 3.0}, {"branch": 1, "at": "q = (0, 1/5, 0)", "equivalent_wavevectors": 2, "frequency_cm-1": 49, "speed_km_per_s": 5.1, "lifetime_ps": 10, "percent_of_heat": 2.8}, {"branch": 3, "at": "q = (1/7, 0, 0)", "equivalent_wavevectors": 2, "frequency_cm-1": 53, "speed_km_per_s": 7.4, "lifetime_ps": 5.3, "percent_of_heat": 2.2}], "heat_capacity_weighted_anharmonic_linewidth_percent_of_frequency": 2.9, "cubic_forces_at_classical_thermal_displacements_percent_of_harmonic": 17, "four_phonon_percent_of_heat_carrying_phonons_scattering": 9, "tunnelling_percent_of_conductivity": 30}, "ground_state": {"method": "r²SCAN", "program": "dft", "energy_above_hull_meV_per_atom": 62, "magnetic_order": "none"}, "notes_on_the_results": {"notes": ["The direction of the lowest principal value lies 24° from a.", "The conductivity would be 7% higher without four-phonon scattering, and unchanged in the relaxation-time approximation.", "Our own correction for the longest sound waves, which phono3py's mesh samples poorly, gives 14% of the conductivity.", "A separate calculation of its harmonic spectrum, by frozen waves, found no imaginary mode at its own wavevectors."]}, "run_times": {"this_property": ["Drawing of randomly displaced supercells: 9 s on 4 vCPUs (Intel Xeon).", "r²SCAN single point, 105 runs: from 10 s (96 atoms, 2 k-points) to 5.3 min (160 atoms, 2×2×2 k-mesh) on 4 vCPUs, summing to 85 min.", "r²SCAN single point, 38 runs: from 7 s (96 atoms, 4 k-points) to 38 s (128 atoms, 4 k-points) on 16 vCPUs, summing to 9.9 min.", "r²SCAN single point, 3 runs (160 atoms, 4 k-points): 3 s each on one H100 GPU, summing to 8 s.", "r²SCAN DFPT permittivity and Born charges with their ground state (32 atoms, 36 k-points, 36-point k-mesh for the density and further k-points of its own for the field's response): 56 s on 16 vCPUs (Intel Xeon).", "phono3py and FourPhonon, phonon Boltzmann transport with three-phonon scattering and randomly sampled four-phonon processes, after a fit of force constants to given forces (32 atoms, 175 three-phonon q-points): 29 min on 32 vCPUs (AMD EPYC).", "Together these used 24 vCPU-hours and 8 s of an H100."]}}